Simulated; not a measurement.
{"formula": "CuGaSeS", "space_group": "Cc", "property": "second-order optical susceptibility", "method": {"name": "r²SCAN perturbation theory to third order, for the electrons at low frequency with the ions held", "program": "The DFT code, with our own scripts for the figures over directions", "known_error": "In our tests on CdTe, ZnGeP₂, GaAs and ZnO, whose gaps in r²SCAN are under 1.5 eV, the largest entries were 1.2, 1.2, 1.35 and 3.2 times those measured with infrared light (ZnO's by Zu et al., arXiv:2304.14532), and a smaller entry was far rougher."}, "notes": ["The response has local fields but no excitons, and keeps r²SCAN's own gap, which is about 0.9 eV on its k-mesh, though a mesh can miss the band edges.", "d is half of χ⁽²⁾, in Voigt's notation with x along a, y along b and z normal to both. Symmetry, and Kleinman's at low frequency, gives the entries that aren't listed, and all change sign in the inverted crystal.", "A powder's d is Kurtz and Perry's root mean square over orientations, which ignores phase matching. The largest d is a size, without its sign.", "Copper's filled 3d levels lie too high in r²SCAN, which often makes the gap far too narrow, so the electrons' response may be several times too large.", "The remaining notes are on the crystal's structure and ground state.", "r²SCAN puts Cu's and Ag's filled d levels too high, so such a compound's gap is typically 0.6 to 1.1 eV too narrow, and can close."], "structure": {"cell": {"a": 7.725, "b": 7.727, "c": 6.614, "beta": 125.33}, "sites": [["Cu", "4a", 0, 0.1403, 0], ["Ga", "4a", 0.0201, 0.3806, 0.5007], ["Se", "4a", 0.1366, 0.1216, 0.7502], ["S", "4a", 0.139, 0.3764, 0.2509]], "relaxed_in": "r²SCAN", "starting_structure": "a calculated one from the Open Quantum Materials Database"}, "values": {"powder_d_pm_per_V": 31.3, "largest_d_with_pump_and_harmonic_polarised_alike_pm_per_V": 61.2, "light_polarised_for_that_d": "at θ = 52° from z and φ = 0° from x", "d_pm_per_V": {"d31": -34.8, "d32": 31.3, "d13": -15.6, "d11": -13.3, "d12": -5.72, "d33": -3.0}, "refractive_indices_for_light_polarised": {"at θ = 45° from z and φ = 180° from x": 2.867, "along b": 2.887, "at θ = 45° from z and φ = 0° from x": 2.911}, "miller_ratio_pm_per_V": 0.079}, "ground_state": {"method": "r²SCAN", "program": "dft", "energy_above_hull_meV_per_atom": 5, "magnetic_order": "none"}, "notes_on_the_results": {"notes": ["Miller's ratio is the powder's d over the cube of the mean linear susceptibility. The run bounds its own numerical error at 0.01 pm/V in an entry of d."]}, "run_times": {"this_property": ["r²SCAN DFPT Raman tensors and χ⁽²⁾ with their ground state (8 atoms, 100 k-points, 1,210-point k-mesh for the density and further k-points of its own for the field's response): 21 min on 16 vCPUs (Intel Xeon)."]}}